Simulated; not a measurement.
{"formula": "Lu4Zr3O12", "space_group": "P-1", "property": "lattice thermal conductivity", "of": {"temperature_K": 300}, "method": {"name": "the phonons' Boltzmann equation with three-phonon, four-phonon and isotope scattering, and wave-like tunnelling between branches, on forces from r²SCAN", "program": "The DFT code, phono3py 4.13 and FourPhonon 1.3, with our own scripts for the force constants", "known_error": "In our test of r²SCAN near 300 K on 44 crystals that are bonded in three dimensions, it lay typically 13% above single crystals' measured values and 50% above polycrystals', and one in ten was off by a factor of 2."}, "notes": ["The crystal is taken as perfectly ordered, and any mixing of its elements on one kind of site, as in a solid solution, would usually lower the conductivity, and greatly if their masses differ widely.", "The conductivity is a mean over directions, for the perfect lattice as it is at 0 K, whether or not that survives to this temperature.", "The force constants were fitted to the forces in 142 randomly displaced supercells, with Born charges found by perturbation theory with r²SCAN.", "The strongest bonds set the cubic forces' share, which says little of a loosely held atom.", "The carriers' medians are weighted by the heat that each mode carries, and that of the free path needn't be the product of the other two. These medians follow whichever modes still carry the heat, so more scattering can raise them.", "Branches are counted from the lowest at each wavevector.", "The phonons' mesh has 343 wavevectors, and a listed mode's share of the heat is that of all its equivalent wavevectors together. The modes nearest Γ also stand for the longer waves that the mesh misses, so their shares, and those of the lowest frequencies, depend on the mesh.", "Tunnelling between branches is in the conductivity, and is left out of the shares of the heat and of the medians.", "An element's sites are numbered in the order in which the structure lists them.", "Wavevectors q are in the reciprocal axes of the conventional cell.", "The remaining notes are on the crystal's structure and ground state.", "The gap in r²SCAN is typically 20 to 30% too narrow, by our tests."], "structure": {"cell": {"a": 6.267, "b": 6.287, "c": 6.432, "alpha": 99.78, "beta": 98.94, "gamma": 99.42}, "sites": [["Lu", "2i", 0.307, 0.1355, 0.6108], ["Lu", "2i", 0.3892, 0.6984, 0.865], ["Zr", "1a", 0, 0, 0], ["Zr", "2i", 0.1498, 0.6048, 0.3257], ["O", "2i", 0.0335, 0.6767, 0.8922], ["O", "2i", 0.0814, 0.9207, 0.3111], ["O", "2i", 0.1736, 0.4278, 0.5738], ["O", "2i", 0.3162, 0.0706, 0.9404], ["O", "2i", 0.4153, 0.5804, 0.1783], ["O", "2i", 0.416, 0.8132, 0.5683]], "relaxed_in": "r²SCAN", "starting_structure": "a calculated one from the Materials Project"}, "values": {"conductivity_W_per_m_K": 4.9, "conductivity_by_axis_W_per_m_K": {"a": 4.7, "b": 5.4, "c": 4.4}, "principal_conductivities_W_per_m_K": [4.2, 5.0, 5.6], "isotopically_pure_conductivity_W_per_m_K": 5.0, "conductivity_in_100_nm_grains_W_per_m_K": 3.2, "conductivity_by_axis_within_one_100_nm_grain_W_per_m_K": {"a": 2.9, "b": 3.5, "c": 2.9}, "frequency_below_which_heat_is_carried_in_100_nm_grains_cm-1": {"50%": 68, "90%": 243}, "percent_of_heat_by_the_lowest_three_branches_in_100_nm_grains": 67, "lattice_thermal_diffusivity_mm2_per_s": 1.9, "isochoric_heat_capacity_MJ_per_m3_K": 2.55, "heat_carriers": {"median_free_path_nm": 55, "median_speed_km_per_s": 3.0, "median_lifetime_ps": 15, "percent_of_heat_capacity_that_carries_half_the_heat": 0.39}, "frequency_below_which_heat_is_carried_cm-1": {"50%": 53, "90%": 157}, "percent_of_heat_by_frequency_cm-1": {"0 to 50": 47, "50 to 100": 35, "100 to 150": 7, "150 to 200": 4, "200 to 250": 1, "250 to 300": 1, "over 300": 5}, "percent_of_heat_by_branch": {"1": 22, "2": 36, "3": 22, "4": 1, "5": 1, "6": 1, "7 to 57": 17}, "modes_that_carry_the_most_heat": [{"branch": 2, "at": "q = (0, 0, 1/7)", "equivalent_wavevectors": 2, "frequency_cm-1": 25, "speed_km_per_s": 3.3, "lifetime_ps": 97, "percent_of_heat": 4.3}, {"branch": 3, "at": "q = (0, 1/7, 0)", "equivalent_wavevectors": 2, "frequency_cm-1": 48, "speed_km_per_s": 5.8, "lifetime_ps": 24, "percent_of_heat": 3.2}, {"branch": 2, "at": "q = (1/7, 0, 0)", "equivalent_wavevectors": 2, "frequency_cm-1": 27, "speed_km_per_s": 3.4, "lifetime_ps": 66, "percent_of_heat": 3.1}, {"branch": 1, "at": "q = (0, 1/7, 0)", "equivalent_wavevectors": 2, "frequency_cm-1": 27, "speed_km_per_s": 3.3, "lifetime_ps": 70, "percent_of_heat": 3.0}, {"branch": 3, "at": "q = (1/7, 0, 0)", "equivalent_wavevectors": 2, "frequency_cm-1": 46, "speed_km_per_s": 5.6, "lifetime_ps": 24, "percent_of_heat": 3.0}, {"branch": 2, "at": "q = (0, 1/7, 0)", "equivalent_wavevectors": 2, "frequency_cm-1": 28, "speed_km_per_s": 3.5, "lifetime_ps": 56, "percent_of_heat": 2.8}, {"branch": 2, "at": "q = (1/7, 0, −1/7)", "equivalent_wavevectors": 2, "frequency_cm-1": 35, "speed_km_per_s": 3.3, "lifetime_ps": 62, "percent_of_heat": 2.7}, {"branch": 2, "at": "q = (1/7, −1/7, 0)", "equivalent_wavevectors": 2, "frequency_cm-1": 33, "speed_km_per_s": 3.2, "lifetime_ps": 60, "percent_of_heat": 2.5}], "heat_capacity_weighted_anharmonic_linewidth_percent_of_frequency": 2.4, "cubic_forces_at_classical_thermal_displacements_percent_of_harmonic": 14, "four_phonon_percent_of_heat_carrying_phonons_scattering": 7, "tunnelling_percent_of_conductivity": 10}, "ground_state": {"method": "r²SCAN", "program": "dft", "energy_above_hull_meV_per_atom": 0, "magnetic_order": "none"}, "notes_on_the_results": {"notes": ["The direction of the lowest principal value lies 29° from c.", "The conductivity would be 7% higher without four-phonon scattering, and unchanged in the relaxation-time approximation.", "Our own correction for the longest sound waves, which phono3py's mesh samples poorly, gives 18% of the conductivity.", "The grains' walls are taken to scatter every phonon. The conductivity in grains includes 0.49 W/(m K) of tunnelling, which was calculated again with the walls' scattering added to the modes' widths. The values by axis within one grain include tunnelling.", "Tunnelling isn't calculated again for the mean values without four-phonon scattering and with one isotope of each element, but is held at 0.49 W/(m K).", "By the fitted force constants, the lowest optical mode at Γ is 100 cm⁻¹, with 90% of its kinetic energy on Lu (69% on Lu2 and 22% on Lu1); and the lowest mode of the waves that double the cell, at q = (1/2, 0, 1/2), is 52 cm⁻¹, with 46% of its kinetic energy on Lu (31% on Lu2 and 15% on Lu1), 31% on Zr (31% on Zr2) and 23% on O. A mode can be low because its atoms are heavy, so these shares needn't show which atom is held most loosely.", "A separate calculation of its harmonic spectrum, by frozen waves, found no imaginary mode at its own wavevectors."]}, "run_times": {"this_property": ["Drawing of randomly displaced supercells: 4 s on 4 vCPUs (AMD EPYC).", "r²SCAN single point, 116 runs: from 10 s (76 atoms, 4 k-points) to 38 s (95 atoms, 9 k-points) on 16 vCPUs, summing to 34 min.", "r²SCAN single point, 30 runs: from 20 s (57 atoms, 4 k-points) to 31 s (95 atoms, 2 k-points) on 4 vCPUs (AMD EPYC), summing to 12 min.", "r²SCAN DFPT permittivity and Born charges with their ground state (19 atoms, 48 k-points, further k-points of its own for the field's response): 2.9 min on 4 vCPUs (AMD EPYC 7R43).", "phono3py and FourPhonon, phonon Boltzmann transport with three-phonon scattering and randomly sampled four-phonon processes, after a fit of force constants to given forces (19 atoms, 343 three-phonon q-points): 13 min on 16 vCPUs (AMD EPYC).", "Together these used 13 vCPU-hours."]}}